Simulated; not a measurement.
{"formula": "Si7C", "space_group": "P-43m", "property": "Raman spectrum", "method": {"name": "harmonic modes at Γ, from force constants by perturbation theory in r²SCAN", "program": "The DFT code, with our own scripts for the modes and their symmetries", "known_error": "In our tests on 8 metals, half of 23 measured Raman lines were met within 2.1%, but three were 13 to 15% off."}, "notes": ["The lines' areas aren't calculated.", "The k-points can move a metal's low modes far: in our tests a denser mesh raised one by half in one metal, and made a large imaginary one real in another."], "caution": "Some of these results are doubtful; see the notes after them.", "values": {"lines_allowed_by_symmetry": 6, "strongest_line_cm-1": null, "strongest_line_percent_of_area": null, "strongest_line_efficiency_1e-9_per_cm_per_sr": null, "total_efficiency_1e-9_per_cm_per_sr": null, "lines": [{"frequency_cm-1": 183, "symmetry": "T2", "kinetic_energy_and_motion": "Si 94%; bends Si₄C groups"}, {"frequency_cm-1": 431, "symmetry": "A1", "kinetic_energy_and_motion": "Si 100%; stretches Si–C symmetrically"}, {"frequency_cm-1": 455, "symmetry": "T2", "kinetic_energy_and_motion": "Si 99%; stretches Si–Si"}, {"frequency_cm-1": 461, "symmetry": "E", "kinetic_energy_and_motion": "Si 100%; bends Si₄C groups"}, {"frequency_cm-1": 500, "symmetry": "T2", "kinetic_energy_and_motion": "Si 86%; stretches Si–Si"}, {"frequency_cm-1": 592, "symmetry": "T2", "kinetic_energy_and_motion": "C 72%, Si 28%; stretches Si–C antisymmetrically"}], "optical_modes_by_where_symmetry_allows_them": {"Raman": "A1 + E", "Raman and infrared": "4T2", "neither Raman nor infrared": "2T1"}}, "structure": {"cell": {"a": 5.172}, "sites": [["Si", "3c", 0, 0.5, 0.5], ["Si", "4e", 0.2249, 0.2249, 0.2249], ["C", "1a", 0, 0, 0]], "relaxed_in": "r²SCAN", "starting_structure": "an ordered model of a disordered alloy, made by putting other elements into a structure from the Materials Project or the Crystallography Open Database and relaxing it with the learned potential PET-OMat"}, "ground_state": {"method": "r²SCAN", "program": "dft", "energy_above_hull_meV_per_atom": 261, "magnetic_order": "none"}, "notes_on_the_results": {"notes": ["In r²SCAN the crystal has no gap, so any laser would be in resonance.", "A separate calculation of its harmonic spectrum, by frozen waves, found no imaginary mode at its own wavevectors."]}, "run_times": {"this_property": ["r²SCAN DFPT Γ-point phonons with their ground state (8 atoms, 686 k-points): 65 s on 16 vCPUs (AMD EPYC)."]}}